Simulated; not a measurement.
{"formula": "Cu0.746Au0.254", "space_group": "Fm-3m", "property": "random alloy", "of": {"alloy": "Cu1-xAux", "x": 0.254}, "method": {"name": "r²SCAN on a special quasirandom cell of 63 atoms, at 0 K and without the entropy of mixing", "program": "The DFT code, and icet 4.0 for the arrangement", "known_error": "In our tests on six alloys of two metals, the mixing energy missed the measured or fitted one by 17 meV per atom on average, and by 48 in Cu–Au."}, "notes": ["Neither end member was found to have moments, and the cell was calculated without spin.", "The distances are means over each shared site's 12 nearest atoms.", "The formation energy is relative to fcc Cu and fcc Au.", "Our list of phases has no other structure of this formula, so none was compared."], "structure": {"cell": {"a": 3.746}, "sites": [[{"Cu": 0.746, "Au": 0.254}, "4a", 0, 0, 0]], "relaxed_in": "r²SCAN", "starting_structure": "one between the relaxed Cu and Au, both begun in the structure of Cu, which is a measured one from the Crystallography Open Database"}, "values": {"mixing_energy_meV_per_atom": -2.5, "interaction_parameter_eV_per_shared_site": -0.013, "formation_energy_eV_per_atom": -0.002, "density_g_per_cm3": 12.32, "volume_Å3_per_atom": 13.14, "volume_above_vegards_law_percent": 2.4, "mean_nearest_neighbour_distances_Å": {"Cu–Cu": 2.62, "Cu–Au": 2.68, "Au–Au": 2.8}}, "ground_state": {"method": "r²SCAN", "program": "dft", "energy_above_hull_meV_per_atom": 39}, "notes_on_the_results": {"notes": ["Among measured and predicted phases the hull is of Cu3Au (Pm-3m) and CuAu (P4/mmm), and lies 41 meV per atom below the end members in this structure, from which the mixing energy is taken.", "The mixing energy takes the end members on their usual meshes, and would be −2.4 meV per atom with them on the cell's own k-points. In our tests on small cells of metals, the k-points left errors of up to 4 meV per atom in the mixing energy.", "The structure is the supercell's average, in Cu's symmetry, and the atoms lie up to 0.24 Å from its sites. A learned potential took the relaxation's first steps, and DFT finished it."]}, "run_times": {"this_property": ["r²SCAN single point, 9 runs (1 atom): from 1 s (9×9×9 k-mesh, spin-polarised) to 23 s (9,072 k-points) on 4 vCPUs, summing to 53 s.", "r²SCAN single point (63 atoms, 144 k-points): 26 min on 32 vCPUs (AMD EPYC).", "r²SCAN relaxation, 6 runs (1 atom): from 4 s (20×20×20 k-mesh, 4 steps) to 11 s (23×23×23 k-mesh, 4 steps) on 4 vCPUs (Intel Xeon), summing to 36 s.", "r²SCAN relaxation (63 atoms, 60 k-points, 4 steps): 35 min on 16 vCPUs (AMD EPYC).", "r²SCAN single point with band energies, 2 runs (1 atom): 2 s (16×16×16 k-mesh, bands at 515 k-points) and 2 s (14×14×14 k-mesh, bands at 332 k-points) on 4 vCPUs (Intel Xeon).", "The learned potential PET-MAD, first guess at the structure, which DFT may not use (1 atom): 13 s on 4 vCPUs (AMD EPYC).", "The learned potential PET-MAD, relaxations of the shaken end members, with the choice of their supercell (63 atoms): 36 s on 4 vCPUs (AMD EPYC).", "icet and the learned potential PET-MAD, search for a special quasirandom structure, and its relaxation to start DFT from (63 atoms): 67 s on 4 vCPUs (AMD EPYC).", "Together these used 23 vCPU-hours.", "Its runs, timed or not, include those on its pure end members."]}}